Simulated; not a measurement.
{"formula": "Y4CO3", "space_group": "P2/c", "property": "optical response and colour of a metal", "method": {"name": "r²SCAN", "program": "dft", "known_error": "In our tests on 21 metals, its reflectance near 633 nm missed the measured one by 4 percentage points in the median, but by 19 to 28 in copper, TiN and AuAl₂, and in an earlier test by 38 in VN."}, "notes": ["The spectrum is that of independent particles, without local fields or spin–orbit coupling. The free electrons' damping isn't calculated, but taken as 0.1 eV. The transitions between bands are smeared by 0.1 eV, and their lifetimes, which would smooth peaks and dips, are left out.", "A reflectance is a flat surface's at normal incidence, and the colour is that of its mirror reflection in daylight. They and ε are means over polarisations. The film is free-standing and has that mean ε, and the sunlight is AM1.5G. The sphere is far smaller than the wavelength, and a value for a range is a mean over photon energy. The dip is the lowest clear local minimum from 390 to 750 nm, and its place is only rough.", "The lowest plasmon is taken as the first energy at which ε₁ rises through zero with an ε₂ under 2, or under 5 if that zero is sharp. The strongest peak of energy loss can lie far higher."], "values": {"unscreened_plasma_energy_of_free_electrons_eV": 4.95, "least_unscreened_plasma_energy_over_polarisations_eV": 4.42, "polarisation_of_plasmon_and_onset": "in the direction in which the crystal conducts best", "lowest_plasmon_eV": 2.3, "interband_onset_eV": null, "width_of_clear_window_above_plasmon_eV": 0.09, "reflectance_percent": {"450 nm": 13, "550 nm": 35, "633 nm": 78, "650 nm": 80}, "permittivity_at_633_nm": {"ε1": -3.6, "ε2": 1.1}, "dip_in_reflectance": {"wavelength_nm": 510, "reflectance_percent": 7}, "interband_ε2": {"0.5 eV": 29, "0.75 eV": 11, "1 eV": 6.1, "1.25 eV": 3.3, "1.5 eV": 2.0, "2 eV": 0.76, "3 eV": 2.8, "5 eV": 2.2}, "plasmonic_quality_−ε1/ε2_at_633_nm": 3.2, "colour_CIELAB": {"L*": 70, "a*": 37, "b*": 47, "C*": 60}, "sunlight_absorbed_by_an_opaque_piece_percent": 34, "daylight_through_a_10_nm_film_percent": 88, "width_of_hyperbolic_range_eV": 0.0, "absorption_of_a_small_sphere_in_water_um2_per_um3": {"400 to 700 nm": 44, "700 to 1350 nm": 7.5}, "mean_interband_ε2_from_800_to_2500_nm": 8.3}, "structure": {"cell": {"a": 5.963, "b": 6.906, "c": 5.975, "beta": 109.35}, "sites": [["Y", "4g", 0.2452, 0.1206, -0.0001], ["Y", "4g", 0.246, 0.3704, 0.4949], ["C", "2e", 0, 0.131, 0.25], ["O", "2e", 0, 0.6206, 0.25], ["O", "2f", 0.5, 0.3809, 0.25], ["O", "2f", 0.5, 0.8663, 0.25]], "relaxed_in": "r²SCAN", "starting_structure": "a calculated one from the Alexandria database"}, "ground_state": {"method": "r²SCAN", "program": "dft", "energy_above_hull_meV_per_atom": 41, "magnetic_order": "none"}, "notes_on_the_results": {"notes": ["The free electrons' plasma energy is 4.95 eV (5.4 along c, 5.0 perpendicular to the bc plane and 4.4 along b). The plasmon is given for light polarised in the direction in which the crystal conducts best. With the transitions between bands, the lowest plasmon lies at 2.30 eV, where that polarisation's ε₁ rises through zero and ε₂, with the free electrons' part, is 0.89.", "Up to 8 eV, the mean ε₂ of the transitions between bands has a local peak of 3.4 at 3.4 eV. For light polarised in the direction in which the crystal conducts best, the ε₂ of the transitions between bands is already over 1 at 0.3 eV, the lowest energy that is looked at, so no onset is given. But it falls under 1 higher up. Counting only energies below 5 eV, it stays there longest from 1.68 eV, and that stretch ends at 2.39 eV. It stays under 1 from the plasmon up to 2.39 eV, which is a clear window of 0.09 eV, less than the transitions are smeared by.", "At 633 nm, depending on the polarisation, the reflectance runs from 75 to 80%, a contrast of 5 points.", "Between 0.5 and 5 eV, a small sphere of it in water absorbs with its most prominent peak at 1.98 eV, where its cross-section for each volume is 189 μm² per μm³ and ε is −3.4 + 1.0i. The sphere's plasmon needs ε₁ near −3.5 and a small ε₂."]}, "run_times": {"this_property": ["r²SCAN single point with independent-particle optics (16 atoms, 300 k-points, 150-point k-mesh for the optics, 180 bands, k·p interpolation between the k-points): 53 s on 16 vCPUs (AMD EPYC)."]}}